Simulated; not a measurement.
{"formula": "ZrCoSb", "space_group": "F-43m", "property": "the elastic constants, and the bulk, shear and Young's moduli, in a hybrid", "method": {"name": "small strains in a hybrid, starting from the crystal as relaxed in PBE0", "program": "dft", "run_in": "PBE0", "as_run": ["The DFT code strained the relaxed crystal in PBE0. Its stresses are corrected for a coarse k-mesh by runs of r²SCAN."], "in_general": "The crystal is strained slightly along each independent direction, in the hybrid that relaxed it and its own magnetic order. Each cell's atoms are relaxed on a coarse k-mesh, and r²SCAN's change of stress on a fine one corrects for that, except in a magnetic or correlated insulator, or where a strain nearly closes r²SCAN's gap. The moduli are Hill's means at 0 K. The DFT code relaxes the crystal and each strained cell's atoms, and gives the stresses. Our own scripts combine them and fit the constants."}, "notes": ["The DFT code strained the relaxed crystal in PBE0. Its stresses are corrected for a coarse k-mesh by runs of r²SCAN."], "structure": {"cell": {"a": 6.028}, "sites": [["Zr", "4a", 0, 0, 0], ["Co", "4c", 0.25, 0.25, 0.25], ["Sb", "4b", 0.5, 0.5, 0.5]], "relaxed_in": "PBE0", "starting_structure": "a calculated one from the Open Quantum Materials Database"}, "values": {"bulk_modulus_in_GPa": 155, "shear_modulus_in_GPa": 92, "Young's_modulus_in_GPa": 230}, "notes_on_the_results": {"notes": ["Elastic constants in GPa (atoms relaxed under strains of about 1%): C₁₁ = 310, C₁₂ = 77.0, C₄₄ = 78.2.", "A polycrystal, by Hill's mean: bulk modulus 155 GPa, shear modulus 91.7 GPa, Young's modulus 230 GPa, Poisson's ratio 0.25.", "Held at the hybrid's lattice and not its own, and with its atoms relaxed, r²SCAN gives a bulk modulus of 158 GPa and a shear modulus of 90.5 GPa."]}, "run_times": {"this_calculation": ["r²SCAN relaxation in a fixed cell for the elastic constants, 3 runs (3 atoms, 7×7×7 k-mesh): from 3 s (1 step) to 7 s (4 steps) on 4 vCPUs (AMD EPYC), summing to 16 s.", "PBE0 relaxation in a fixed cell for the elastic constants, 2 runs (3 atoms, 5×5×5 k-mesh, 2 steps): 9 to 14 s each on 16 vCPUs.", "r²SCAN single point for the elastic constants, 4 runs (3 atoms): from 3 s (5×5×5 k-mesh) to 8 s (7×7×7 k-mesh) on 4 vCPUs, summing to 18 s.", "Together these used 8.4 vCPU-minutes."]}}